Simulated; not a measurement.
{"formula": "Y2Sc3Pt4", "space_group": "P2_1/c", "property": "Bader charges", "method": {"name": "r²SCAN, with Bader's analysis of the density", "program": "our DFT code", "known_error": "In our tests on over 100 crystals, our DFT code's and VASP's mean charges of an element differed by 0.01 e in the median, and by about 0.3 e at most, in perchlorates, where our DFT code's match a calculation with all the electrons."}, "notes": ["Sites are numbered by element in the order of the structure's list, and are given only where an element's atoms differ by 0.05 e or more.", "A Bader charge is not an oxidation state: in a salt it's usually smaller, and in an alloy it also counts how the atoms share the space.", "Our own script averages the atoms' charges, and gives any maximum of the density on a bond between two like atoms of a non-metal or metalloid to those atoms.", "Electrons between the atoms, as in an electride, count as an atom's unless the density has a maximum there.", "The values leave out spin–orbit coupling."], "values": {"mean_charges_e": {"Y": 1.76, "Sc": 1.6, "Pt": -2.08}, "charges_of_unlike_sites_e": {"Pt1": -2.02, "Pt2": -2.15}, "mean_basin_volumes_Å3": {"Y": 15.5, "Sc": 10.9, "Pt": 30.5}}, "structure": {"cell": {"a": 7.252, "b": 7.311, "c": 7.472, "beta": 110.54}, "sites": [["Y", "4e", 0.3084, 0.1753, 0.431], ["Sc", "2a", 0, 0, 0], ["Sc", "4e", 0.2514, 0.6624, 0.2526], ["Pt", "4e", -0.0005, 0.6382, 0.8704], ["Pt", "4e", 0.4139, 0.5443, 0.6453]], "relaxed_in": "r²SCAN", "starting_structure": "a calculated one from the Alexandria database"}, "ground_state": {"method": "r²SCAN", "program": "our DFT code", "energy_above_hull_meV_per_atom": 0, "magnetic_order": "none"}, "run_times": {"this_property": ["Our DFT code, r²SCAN single point with Bader charges (18 atoms, 240 k-points): 27 s on 16 vCPUs (AMD EPYC)."]}}